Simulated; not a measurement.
{"formula": "BiInTe2", "space_group": "R3m", "property": "Seebeck coefficient against doping and temperature", "of": {"carriers": "electrons"}, "method": {"name": "Boltzmann equation at a constant relaxation time, on r²SCAN's bands with spin–orbit coupling and without rVV10", "program": "The DFT code and BoltzTraP2 26.3.1", "known_error": "In our tests on six undoped semimetals at 300 K, it had the wrong sign in four, and missed the measured coefficients by 9 to 177 μV/K. In later tests with the DFT code on ScAs and WSi₂, whose bands overlap by over 1 eV, it had the right signs, and missed their small coefficients by up to 7 μV/K. Our only test on a doped crystal whose bands overlap by over 0.1 eV in r²SCAN was Cu₃SbSe₄, which is really a semiconductor, and there it missed measured coefficients by up to 340 μV/K. Our checks add no k-points between the lines that a note describes, so a value can occasionally be off by several times what they show, above all where many bands cross near an edge, as in a supercell."}, "notes": ["Each mass is that of one parabolic band with as many electrons and the same conductivity or Seebeck coefficient. Those are of the electrons alone, and count the undoped crystal's own among them.", "The values without an axis are for grains of all orientations side by side.", "While one sign of carrier conducts, the coefficient depends on how the relaxation time changes with energy, and not on its length. The second set of values has scattering in proportion to the density of states, which in doped crystals missed measurements by more, nearly always falling short, and sometimes had the wrong sign. Among undoped semimetals it had the measured sign in CoSi, NbP, NbAs, TaAs and ScAs, but on r²SCAN's bands not in Fe₂VAl.", "Doping only moves the Fermi level in the static crystal's bands, which is crude at 10²¹ per cm³. Phonon drag and polarons are left out, and whether the crystal can be so doped or so heated isn't calculated."], "caution": "Some of these results are doubtful; see the notes after them.", "values": {"net_doping_per_cm3": [1e+18, 1e+19, 1e+20, 1e+21], "seebeck_coefficient_microvolt_per_K": {"300 K": [9, 3, -44, -42], "600 K": [16, 9, -63, -77], "900 K": [12, 6, -47, -99]}, "seebeck_coefficient_with_scattering_by_density_of_states_microvolt_per_K": {"300 K": [6, 3, -17, 0], "600 K": [4, 2, -10, 2], "900 K": [3, 3, -3, -1]}, "seebeck_coefficient_by_axis_microvolt_per_K": {"a": {"300 K": [21, 16, -39, -45], "600 K": [33, 25, -52, -83], "900 K": [27, 21, -35, -106]}, "c": {"300 K": [-5, -11, -48, -39], "600 K": [-3, -11, -73, -71], "900 K": [-6, -12, -61, -91]}}, "conductivity_over_relaxation_time_1e18_per_ohm_m_s": {"300 K": [13, 13, 16, 100], "600 K": [18, 18, 20, 94], "900 K": [27, 27, 28, 86]}, "conductivity_over_relaxation_time_by_axis_1e18_per_ohm_m_s": {"a": {"300 K": [10, 10, 11, 77], "600 K": [14, 14, 15, 73], "900 K": [22, 22, 22, 68]}, "c": {"300 K": [17, 18, 24, 150], "600 K": [25, 25, 29, 140], "900 K": [37, 37, 40, 120]}}, "undoped_seebeck_coefficient_microvolt_per_K": {"300 K": 10, "600 K": 17, "900 K": 12}, "undoped_seebeck_coefficient_with_scattering_by_density_of_states_microvolt_per_K": {"300 K": 6, "600 K": 4, "900 K": 3}, "undoped_seebeck_coefficient_by_axis_microvolt_per_K": {"a": {"300 K": 22, "600 K": 34, "900 K": 28}, "c": {"300 K": -5, "600 K": -2, "900 K": -6}}, "undoped_conductivity_over_relaxation_time_1e18_per_ohm_m_s": {"300 K": 13, "600 K": 18, "900 K": 27}, "undoped_conductivity_over_relaxation_time_by_axis_1e18_per_ohm_m_s": {"a": {"300 K": 10, "600 K": 14, "900 K": 22}, "c": {"300 K": 17, "600 K": 25, "900 K": 37}}, "undoped_carriers_of_each_sign_per_cm3": {"300 K": 3.7e+19, "600 K": 6.1e+19, "900 K": 1.1e+20}, "fermi_level_above_the_conduction_band_bottom_eV": {"300 K": [0.07, 0.08, 0.15, 0.4], "600 K": [0.07, 0.08, 0.14, 0.38], "900 K": [0.07, 0.08, 0.12, 0.35]}, "conductivity_mass_in_electron_masses": {"300 K": [0.21, 0.22, 0.23, 0.28], "600 K": [0.23, 0.23, 0.23, 0.3], "900 K": [0.25, 0.25, 0.26, 0.33]}, "seebeck_mass_in_electron_masses": {"300 K": [0.53, 0.53, 0.59, 1.4], "600 K": [0.67, 0.68, 0.76, 1.3], "900 K": [0.88, 0.89, 0.94, 1.2]}, "highest_power_factor_over_relaxation_time_1e10_W_per_m_K2_s": {"300 K": 18, "600 K": 57, "900 K": 84}, "doping_at_that_power_factor_per_cm3": {"300 K": 1e+21, "600 K": 9e+20, "900 K": 9e+20}, "seebeck_coefficient_at_that_power_factor_microvolt_per_K": {"300 K": -42, "600 K": -82, "900 K": -102}, "with_a_coefficient_of_at_least_100_microvolt_per_K": {"highest_power_factor_over_relaxation_time_1e10_W_per_m_K2_s": {"600 K": 48}, "doping_at_that_power_factor_per_cm3": {"600 K": 4e+20}, "seebeck_coefficient_at_that_power_factor_microvolt_per_K": {"600 K": -101}}, "overlap_of_these_bands_eV": 0.19}, "structure": {"cell": {"a": 4.412, "c": 24.324}, "sites": [["Bi", "3a", 0, 0, 0], ["In", "3a", 0, 0, 0.1724], ["Te", "3a", 0, 0, 0.4075], ["Te", "3a", 0, 0, 0.5879]], "relaxed_in": "r²SCAN+rVV10", "starting_structure": "a calculated one from the Alexandria database"}, "ground_state": {"method": "r²SCAN+rVV10", "program": "dft", "energy_above_hull_meV_per_atom": 90, "magnetic_order": "none"}, "notes_on_the_results": {"notes": ["The undoped crystal's own electrons and holes change the coefficient by 10 μV/K or more up to 10²⁰ per cm³ at 300 K, up to 10²⁰ at 600 K and up to 10²⁰ at 900 K, and the second set's often at heavier doping and lower temperature too. Those values, of which some even have their sign reversed, hang on the overlap, and on giving electrons and holes the same relaxation time. r²SCAN can close a real gap. HSE06 gives these bands no gap.", "The bands have an overlap of 0.19 eV, against a gap or overlap of under 0.05 eV without spin–orbit coupling. A narrow gap or an overlap can change much with the method, and these results with it.", "Within 0.3 eV of their bottom, the conduction bands have minima at a point near k = (0.19, 0.41, 1) (6 valleys, in one spin–orbit branch), at a point near k = (0.45, 0, 0.92) (6 valleys, in one spin–orbit branch, 0.20 eV higher), at a point near k = (0, 0.15, 1.01) (6 valleys, in one spin–orbit branch, 0.21 eV higher) and at a point near k = (0.19, 0.19, 0) (6 valleys, in one spin–orbit branch, 0.29 eV higher). Here k is in the reciprocal axes of the conventional cell. Valleys with a barrier of under 15 meV between them count as one. Where the coupling parts the spins, a valley that is named for a point may lie beside it. Where two bands cross, the interpolation can make the crossing look like a valley.", "The sums count the calculated bands' states within 1.2 eV of the band edges, with BoltzTraP2's limit on the Fermi function's argument (fd._FD_XMAX) set to 60. For the second set, our script finds the mean squared velocity at each energy in bins of 0.005 meV, on up to eight randomly shifted k-meshes.", "BoltzTraP2 interpolated the bands from 5,100 k-points that symmetry leaves distinct, and misses further points near the edges by about 2 meV. The crystal's lattice planes lie up to 8.1 Å apart, so each k-point near a band edge was put on a line of 16 across the zone, at right angles to those planes. As a check, the sums were repeated with lines of half as many, and with a Fourier series that is smoother from one line to the next, and on a coarser mesh of the interpolated bands, each time with other random shifts. That changes the given tables of Seebeck coefficients and conductivities by 4% or less, with a coefficient's size taken as at least 86 μV/K and at most 500.", "If the real crystal has a gap, even HSE06 may leave it too narrow or closed, since the structure was relaxed without one, which can move the bonds that set it.", "The undoped values hang on the overlap, and the coefficient above all on the assumption that electrons and holes have the same relaxation time.", "The highest power factor is sought among the dopings of 10¹⁷ to 10²¹ per cm³ that give the coefficient the carriers' own sign, and leave the Fermi level within 0.5 eV of the overlap. At 300 K it is still rising at one of those limits. At 300 and 600 K its coefficient is under 100 μV/K in size, so the carriers' own conduction of heat would leave a poor thermoelectric.", "The remaining notes are on the crystal's structure and ground state.", "Another structure of this formula, one built by analogy with a form of TlBiTe₂, in space group R-3m, lies 45 meV per atom below the crystal.", "The ground state's bands, in r²SCAN+rVV10, touch or overlap only slightly, and that functional can close a real gap."]}, "run_times": {"this_property": ["r²SCAN single point, 2 runs (4 atoms): 5 s (75 k-points) and 28 s (1,728 k-points) on 4 vCPUs (AMD EPYC).", "r²SCAN single point with band energies, 2 runs (4 atoms, 392 k-points): 10 s (bands at 11 k-points) and 20 s (bands at 181 k-points) on 4 vCPUs (AMD EPYC).", "r²SCAN single point with band energies (4 atoms, 392 k-points, bands at 612 k-points): 17 s on 16 vCPUs (AMD EPYC).", "r²SCAN+SOC single point with band energies, 4 runs (4 atoms, 400 k-points): from 12 s (bands at 42 k-points) to 41 s (bands at 271 k-points) on 16 vCPUs (AMD EPYC), summing to 1.9 min.", "r²SCAN+SOC single point with band energies, 18 runs (4 atoms, 400 k-points): from 76 s (bands at 241 k-points) to 4.9 min (bands at 240 k-points) on 4 vCPUs (Intel Xeon), summing to 54 min.", "BoltzTraP2, band interpolation and Boltzmann transport, 3 runs (4 atoms, 8 bands): from 4.3 min (3,440 irreducible k-points) to 6.0 min (5,100 irreducible k-points) on 16 vCPUs (AMD EPYC), summing to 16 min.", "BoltzTraP2, band interpolation and Boltzmann transport (4 atoms, 8 bands, 5,100 irreducible k-points): 3.2 min on 4 vCPUs (AMD EPYC).", "BoltzTraP2, band interpolation and search for valleys (4 atoms, 8 bands, 778 irreducible k-points): 29 s on 4 vCPUs (AMD EPYC).", "Together these used 8.8 vCPU-hours."]}}